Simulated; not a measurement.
{"material": "Pm-3m MgPd(111) on P6/mmm VB₂(10-11)", "family": "joints between two conductors", "design": {"substrate": "VB2", "film": "MgPd", "fit": 1}, "method": "One abrupt interface between two stoichiometric slabs in vacuum, at 0 K, with the film strained to the substrate. Indices are on the axes of each space group's standard setting. Each crystal was relaxed beforehand in r²SCAN+rVV10 in VASP. The learned potential PET-MAD ranked its faces and endings, and with D3 chose the arrangement, and but for magnetic metals and some other magnets set the film's thinning and inner displacements and each slab's far face, which DFT holds as they are. r²SCAN+rVV10 in our DFT code (PAW, 480 eV, dipole correction) relaxed up to 6 Å on each side of the interface, and the same atoms of each slab alone, for up to three pairs of endings. The values are those of the pair with the highest work of separation less the cost of its two cuts, which is the potential's less what the bare slabs gain in DFT.", "check_against_measurements": {"summary": "The works were compared with published values for 30 pairs. The 6 pairs of solid elements, whose values rest on estimated surface energies, were 0.27 J/m² off (root mean square), but the 24 of a metal on a carbide, nitride or boride, mostly measured as liquid drops and then raised by 28% (the median by which the solid metals' calculated surface energies exceed their liquids' measured surface tensions), were 1.3 J/m² too high on average, and their differences hardly beat predicting none (1.15 against 1.26 J/m²). The work functions of 41 faces, nearly all of elements, were 0.31 eV off, and 0.11 eV too low on average. Works between other compounds, and the distance, are unchecked. About a fifth of the library was added after this comparison: most of its magnets, ordered alloys and semimetals, every crystal of over 24 atoms, and those with Pr, Nd or a noble gas.", "properties": {"work of separation": {"bar": "missed, with an error in a change of 1.18 J/m², against a bar of 0.45 and 1.44 for predicting no change", "least_change_taken_as_resolved": "1.45 J/m²"}, "contact potential": {"bar": "missed, with an error in a change of 0.41 eV, against a bar of 0.30 and 0.82 for predicting no change", "least_change_taken_as_resolved": "0.45 eV"}}}, "warnings": ["Nothing tests how far the two crystals would react in time, or whether this interface could be grown. Other faces, endings or oxygen contents can give very different values."], "substrate": {"formula": "VB2", "space_group": "P6/mmm", "lattice_lengths_A": [2.986, 2.986, 3.008], "face": "(10-11)", "cells_in_the_ending": 1, "outer_planes_before_relaxing": "B, V at 0.3 Å, B at 0.7 Å, B at 2.0 Å", "on_the_relaxed_bare_face": "each element's outermost atom lies at a depth of 0.0 Å for B and 0.4 Å for V", "bare_work_function_eV": 4.72}, "film": {"formula": "MgPd", "space_group": "Pm-3m", "lattice_lengths_A": [3.142, 3.142, 3.142], "face": "(111)", "cells_in_the_ending": 1, "outer_planes_before_relaxing": "Pd, Mg at 0.9 Å, Pd at 1.8 Å, Mg at 2.7 Å", "on_the_relaxed_bare_face": "each element's outermost atom lies at a depth of 0.0 Å for Pd and 0.6 Å for Mg", "note": "The lattice lengths are the unstrained crystal's, and the bare levels the strained film's.", "bare_work_function_eV": 4.39}, "fit": "4 cells of MgPd(111) on 6 of VB₂(10-11), with [1-21] along [10-1-2], in 71.1 Å² and 164 atoms; the film is strained by +3.1% and +0.8% in the plane and −0.9% along its normal", "values": {"work_of_separation_J_per_m2": 2.66, "shortest_distance_across_A": 2.12, "contact_potential_eV": -0.33}, "standard_errors": {}, "definitions": {"work_of_separation_J_per_m2": "The energy to part the interface into two relaxed slabs, with the film still strained.", "shortest_distance_across_A": "The shortest distance between an atom of the substrate and one of the film.", "contact_potential_eV": "The film's work function less the substrate's, on the bare faces that join."}, "search": ["the learned potential PET-MAD, with D3's dispersion, relaxed 32 placings of 2 pairs of endings, and has a work of separation of 3.05 J/m² for this one", "VB₂ ends, before relaxing and in one cell of its face, in B, V at 0.3 Å, B at 0.7 Å, B at 2.0 Å", "MgPd ends, before relaxing and in one cell of its face, in Pd, Mg at 0.9 Å, Pd at 1.8 Å, Mg at 2.7 Å"], "other_endings": ["in the same DFT with MgPd ending in Mg, Pd at 0.9 Å, Mg at 1.8 Å, Pd at 2.7 Å, which ranks 0.53 J/m² behind: contact potential −1.30 eV and work of separation 2.13 J/m², with a bare work function of 3.41 eV for MgPd and Mg–B nearest across (its joined cell's furthest atom, of Pd, moved 0.38 Å)"], "bonding": "shortest distance across 2.12 Å (Pd–B, the film's atom first); contacts within 1.17 times their covalent radii and 0.7 Å of both atoms' shortest: Pd–B 14.1 per nm² at 2.12–2.39 Å, Mg–B 5.6 per nm² at 2.49 Å, Pd–V 2.8 per nm² at 2.70–2.71 Å, Mg–V 5.6 per nm² at 2.98–3.18 Å", "structure": {"cell_A": [[0.0, 7.933, 0.0], [-8.957, 0.0, 0.0], [0.0, 0.0, 38.4]], "symbols": "B V B B V B B V B B V B B V B B V B B V B B V B B V B B V B B V B B V B B V B B V B B V B B V B B V B B V B B V B B V B B V B B V B B V B B V B B V B B V B B V B B V B B V B B V B B V B B V B B V B B V B B V B B V B Mg Pd Mg Pd Mg Pd Mg Pd Mg Pd Mg Pd Mg Pd Mg Pd Mg Pd Mg Pd Mg Pd Mg Pd Mg Pd Mg Pd Mg Pd Mg Pd Mg Pd Mg Pd Mg Pd Mg Pd Mg Pd Mg Pd Mg Pd Mg Pd Mg Pd Mg Pd Mg Pd Mg Pd", "substrate_atoms": 108, "positions_from_the_learned_potential_A": [[-5.97, 1.21, 7.48], [-5.97, 3.56, 7.91], [-4.48, 1.85, 7.91], [-4.48, 2.91, 9.41], [-5.97, 1.21, 9.78], [-5.97, 3.47, 10.07], [-4.48, 0.62, 11.38], [-4.48, 2.88, 11.7], [-5.97, 1.17, 12.03], [-5.97, 2.3, 13.34], [-4.48, 0.6, 13.64], [-4.48, 2.85, 13.97], [-5.97, 0.0, 15.29], [-5.97, 2.28, 15.59], [-4.48, 0.58, 15.93], [-4.49, 1.67, 17.33], [-5.96, 7.89, 17.47], [-5.96, 2.29, 17.86], [-7.46, 5.18, 7.48], [-7.46, 7.53, 7.91], [-5.97, 5.82, 7.91], [-5.97, 6.87, 9.41], [-7.46, 5.17, 9.78], [-7.46, 7.44, 10.07], [-5.97, 4.59, 11.38], [-5.97, 6.84, 11.7], [-7.46, 5.14, 12.03], [-7.46, 6.26, 13.34], [-5.97, 4.56, 13.65], [-5.97, 6.82, 13.98], [-7.46, 3.97, 15.29], [-7.47, 6.25, 15.59], [-5.98, 4.55, 15.95], [-5.97, 5.65, 17.37], [-7.46, 3.94, 17.5], [-7.48, 6.24, 17.9], [-2.98, 1.21, 7.48], [-2.99, 3.56, 7.91], [-1.49, 1.85, 7.91], [-1.49, 2.91, 9.41], [-2.98, 1.21, 9.78], [-2.99, 3.47, 10.07], [-1.49, 0.62, 11.38], [-1.49, 2.88, 11.7], [-2.99, 1.17, 12.03], [-2.99, 2.3, 13.34], [-1.49, 0.6, 13.65], [-1.49, 2.85, 13.98], [-2.98, 0.01, 15.27], [-2.99, 2.28, 15.58], [-1.49, 0.58, 15.95], [-1.5, 1.68, 17.38], [-3.0, 7.89, 17.41], [-3.03, 2.32, 17.87], [-4.48, 5.18, 7.48], [-4.48, 7.53, 7.91], [-2.99, 5.82, 7.91], [-2.99, 6.87, 9.41], [-4.48, 5.17, 9.78], [-4.48, 7.44, 10.07], [-2.99, 4.59, 11.38], [-2.99, 6.84, 11.7], [-4.48, 5.14, 12.03], [-4.48, 6.26, 13.34], [-2.98, 4.56, 13.64], [-2.98, 6.82, 13.97], [-4.48, 3.98, 15.27], [-4.48, 6.24, 15.58], [-2.98, 4.54, 15.92], [-2.98, 5.64, 17.33], [-4.46, 3.92, 17.41], [-4.44, 6.28, 17.87], [-8.96, 1.21, 7.48], [-0.0, 3.56, 7.91], [-7.46, 1.85, 7.91], [-7.46, 2.91, 9.41], [-8.96, 1.21, 9.78], [-8.96, 3.47, 10.07], [-7.46, 0.62, 11.38], [-7.46, 2.88, 11.7], [-8.96, 1.17, 12.03], [-0.0, 2.3, 13.34], [-7.46, 0.6, 13.64], [-7.46, 2.86, 13.98], [-0.0, 0.01, 15.3], [-8.95, 2.28, 15.59], [-7.47, 0.56, 15.94], [-7.46, 1.69, 17.26], [-0.0, 7.91, 17.5], [-8.95, 2.28, 17.9], [-1.49, 5.18, 7.48], [-1.49, 7.53, 7.91], [-8.96, 5.82, 7.91], [-8.96, 6.87, 9.41], [-1.49, 5.17, 9.78], [-1.49, 7.44, 10.07], [-0.0, 4.59, 11.38], [-0.0, 6.84, 11.7], [-1.49, 5.14, 12.03], [-1.49, 6.26, 13.34], [-8.96, 4.56, 13.65], [-8.96, 6.82, 13.98], [-1.49, 3.97, 15.29], [-1.49, 6.24, 15.59], [-8.96, 4.53, 15.94], [-0.0, 5.66, 17.26], [-1.51, 3.92, 17.47], [-1.5, 6.26, 17.86], [-0.4, 2.9, 30.92], [-2.64, 1.57, 29.91], [-0.4, 0.24, 29.19], [-0.4, 2.88, 28.24], [-2.64, 1.54, 27.32], [-0.4, 0.21, 26.46], [-0.4, 2.84, 25.57], [-2.64, 1.52, 24.67], [-0.4, 0.17, 23.79], [-0.42, 2.8, 22.9], [-2.66, 1.48, 22.08], [-0.38, 0.16, 21.15], [-0.4, 2.99, 20.22], [-2.32, 1.31, 19.59], [-4.88, 2.9, 30.92], [-7.12, 1.57, 29.91], [-4.88, 0.24, 29.19], [-4.88, 2.88, 28.24], [-7.12, 1.54, 27.32], [-4.88, 0.21, 26.46], [-4.88, 2.84, 25.57], [-7.12, 1.52, 24.67], [-4.88, 0.18, 23.75], [-4.88, 2.82, 22.83], [-7.1, 1.5, 22.04], [-4.84, 0.12, 21.06], [-4.77, 2.62, 20.0], [-7.31, 1.61, 19.45], [-2.64, 6.86, 30.92], [-4.88, 5.54, 29.91], [-2.64, 4.21, 29.19], [-2.64, 6.85, 28.24], [-4.88, 5.51, 27.32], [-2.64, 4.18, 26.46], [-2.64, 6.81, 25.57], [-4.88, 5.49, 24.67], [-2.64, 4.16, 23.76], [-2.64, 6.79, 22.82], [-4.86, 5.44, 22.07], [-2.67, 4.08, 21.07], [-2.73, 6.56, 19.99], [-5.22, 5.28, 19.58], [-7.12, 6.86, 30.92], [-0.4, 5.54, 29.91], [-7.12, 4.21, 29.19], [-7.12, 6.85, 28.24], [-0.4, 5.51, 27.32], [-7.12, 4.18, 26.46], [-7.12, 6.81, 25.57], [-0.4, 5.49, 24.67], [-7.12, 4.14, 23.79], [-7.11, 6.75, 22.9], [-0.42, 5.46, 22.04], [-7.14, 4.13, 21.15], [-7.11, 6.98, 20.23], [-0.17, 5.56, 19.45]], "relaxed_positions_A": [[-5.97, 1.21, 7.48], [-5.97, 3.56, 7.91], [-4.48, 1.85, 7.91], [-4.48, 2.91, 9.41], [-5.97, 1.21, 9.78], [-5.97, 3.47, 10.07], [-4.48, 0.62, 11.38], [-4.48, 2.88, 11.7], [-5.97, 1.17, 12.03], [-5.97, 2.3, 13.34], [-4.48, 0.6, 13.65], [-4.48, 2.86, 13.99], [-5.98, 0.01, 15.3], [-5.97, 2.29, 15.61], [-4.49, 0.58, 15.95], [-4.49, 1.68, 17.36], [-5.94, 7.89, 17.48], [-5.96, 2.29, 17.91], [-7.46, 5.18, 7.48], [-7.46, 7.53, 7.91], [-5.97, 5.82, 7.91], [-5.97, 6.87, 9.41], [-7.46, 5.17, 9.78], [-7.46, 7.44, 10.07], [-5.97, 4.59, 11.38], [-5.97, 6.84, 11.7], [-7.46, 5.14, 12.03], [-7.46, 6.26, 13.34], [-5.98, 4.56, 13.65], [-5.97, 6.82, 13.99], [-7.46, 3.98, 15.31], [-7.47, 6.26, 15.62], [-5.97, 4.55, 15.98], [-5.97, 5.65, 17.4], [-7.45, 3.93, 17.5], [-7.47, 6.23, 17.94], [-2.98, 1.21, 7.48], [-2.99, 3.56, 7.91], [-1.49, 1.85, 7.91], [-1.49, 2.91, 9.41], [-2.98, 1.21, 9.78], [-2.99, 3.47, 10.07], [-1.49, 0.62, 11.38], [-1.49, 2.88, 11.7], [-2.99, 1.17, 12.03], [-2.99, 2.3, 13.34], [-1.49, 0.6, 13.65], [-1.49, 2.85, 13.99], [-2.98, 0.03, 15.28], [-2.98, 2.29, 15.6], [-1.49, 0.59, 15.98], [-1.5, 1.68, 17.42], [-3.01, 7.89, 17.43], [-3.02, 2.32, 17.91], [-4.48, 5.18, 7.48], [-4.48, 7.53, 7.91], [-2.99, 5.82, 7.91], [-2.99, 6.87, 9.41], [-4.48, 5.17, 9.78], [-4.48, 7.44, 10.07], [-2.99, 4.59, 11.38], [-2.99, 6.84, 11.7], [-4.48, 5.14, 12.03], [-4.48, 6.26, 13.34], [-2.98, 4.57, 13.65], [-2.99, 6.82, 13.99], [-4.48, 3.99, 15.28], [-4.48, 6.26, 15.6], [-2.98, 4.55, 15.95], [-2.98, 5.65, 17.36], [-4.45, 3.92, 17.43], [-4.44, 6.28, 17.91], [-8.96, 1.21, 7.48], [-0.0, 3.56, 7.91], [-7.46, 1.85, 7.91], [-7.46, 2.91, 9.41], [-8.96, 1.21, 9.78], [-8.96, 3.47, 10.07], [-7.46, 0.62, 11.38], [-7.46, 2.88, 11.7], [-8.96, 1.17, 12.03], [0.0, 2.3, 13.34], [-7.47, 0.59, 13.64], [-7.46, 2.86, 14.0], [-0.0, 0.02, 15.31], [-8.95, 2.3, 15.62], [-7.47, 0.57, 15.98], [-7.46, 1.7, 17.3], [-0.01, 7.9, 17.51], [-8.95, 2.27, 17.94], [-1.49, 5.18, 7.48], [-1.49, 7.53, 7.91], [-8.96, 5.82, 7.91], [-8.96, 6.87, 9.41], [-1.49, 5.17, 9.78], [-1.49, 7.44, 10.07], [-0.0, 4.59, 11.38], [0.0, 6.84, 11.7], [-1.49, 5.14, 12.03], [-1.49, 6.26, 13.34], [-8.95, 4.56, 13.64], [-8.96, 6.82, 14.0], [-1.49, 3.98, 15.3], [-1.49, 6.26, 15.61], [-8.96, 4.53, 15.98], [-0.0, 5.66, 17.3], [-1.52, 3.92, 17.48], [-1.5, 6.26, 17.91], [-0.4, 2.87, 31.01], [-2.64, 1.55, 30.0], [-0.4, 0.22, 29.28], [-0.4, 2.86, 28.33], [-2.64, 1.52, 27.41], [-0.4, 0.19, 26.55], [-0.4, 2.82, 25.66], [-2.64, 1.5, 24.76], [-0.39, 0.15, 23.86], [-0.41, 2.77, 22.98], [-2.67, 1.47, 22.15], [-0.4, 0.15, 21.24], [-0.38, 2.99, 20.29], [-2.3, 1.32, 19.64], [-4.87, 2.87, 31.01], [-7.12, 1.55, 30.0], [-4.87, 0.22, 29.28], [-4.88, 2.86, 28.33], [-7.12, 1.52, 27.41], [-4.88, 0.19, 26.55], [-4.88, 2.82, 25.66], [-7.12, 1.5, 24.76], [-4.88, 0.17, 23.83], [-4.88, 2.81, 22.93], [-7.09, 1.48, 22.1], [-4.82, 0.09, 21.12], [-4.8, 2.61, 20.08], [-7.32, 1.57, 19.49], [-2.64, 6.84, 31.01], [-4.88, 5.52, 30.0], [-2.64, 4.19, 29.28], [-2.64, 6.82, 28.33], [-4.88, 5.49, 27.41], [-2.64, 4.16, 26.55], [-2.64, 6.79, 25.66], [-4.88, 5.47, 24.76], [-2.64, 4.14, 23.83], [-2.64, 6.78, 22.92], [-4.85, 5.43, 22.14], [-2.68, 4.05, 21.13], [-2.72, 6.55, 20.07], [-5.25, 5.3, 19.62], [-7.11, 6.84, 31.01], [-0.4, 5.52, 30.0], [-7.11, 4.19, 29.28], [-7.12, 6.82, 28.33], [-0.4, 5.49, 27.41], [-7.12, 4.16, 26.55], [-7.12, 6.79, 25.66], [-0.4, 5.47, 24.76], [-7.13, 4.12, 23.87], [-7.11, 6.74, 22.98], [-0.43, 5.45, 22.1], [-7.12, 4.12, 21.24], [-7.14, 6.98, 20.29], [-0.17, 5.52, 19.49]], "largest_force_eV_per_A": 0.014}, "run_times": ["structure search with the learned potential PET-MAD and D3 (164 atoms): 298 s on 16 vCPUs (AMD EPYC).", "r²SCAN+rVV10 relaxation of a slab in our DFT code, 5 runs (56 to 164 atoms): 37 to 858 s each on 16 vCPUs (AMD EPYC, Intel Xeon).", "r²SCAN+rVV10 single point of a slab in our DFT code, 5 runs (56 to 164 atoms): 35 to 448 s each on 16 vCPUs (AMD EPYC)."]}